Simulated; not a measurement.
{"formula": "SrMgBiF", "space_group": "P4/nmm", "property": "refractive index and optical absorption", "method": {"name": "r²SCAN+rVV10 by independent particles, moved to HSE06's gap, without excitons, local fields, phonons or spin–orbit coupling", "program": "dft", "known_error": "In our test on PbTe, whose gap spin–orbit coupling nearly closes, this method falsely made it a solar cell of 28% efficiency."}, "notes": ["If p, d or f levels of Bi form a band edge, spin–orbit coupling mixes them, which can brighten a weak or forbidden transition, though not one that parity forbids, and can shrink the spread between polarisations.", "The onsets share the error of HSE06's gap. In our tests on 56 compounds of Tl, Pb or Bi, HSE06 without spin–orbit coupling missed the measured gap by 0.5 eV on average, and was usually too wide.", "The remaining notes are on the crystal's structure and ground state.", "Without spin–orbit coupling, the gap in r²SCAN+rVV10 of a compound of Pb, Bi or Po can be far wider than the real one, as it is in PbTe and Bi₂Te₃.", "With spin–orbit coupling a gap in r²SCAN+rVV10 is usually too narrow, so it needn't be nearer the real one than the gap without."], "caution": "Some of these results are doubtful; see the notes after them.", "values": {"refractive_index_at_long_wavelengths": 2.84, "electronic_permittivity": 8.07, "refractive_index_at_589_nm": 3.37, "refractive_index_at_589_nm_by_polarisation": {"across c": 3.5, "along c": 3.08}, "birefringence_at_long_wavelengths": 0.158, "birefringence_at_589_nm": 0.425, "abbe_number": null, "onset_of_direct_absorption_at_1_per_μm_eV": 2.0, "onset_above_band_gap_eV": 0.65, "onset_of_direct_absorption_at_10_per_μm_eV": 2.68, "direct_absorption_at_589_nm_per_μm": 1.6, "efficiency_of_an_ideal_solar_cell_0.5_μm_thick_by_direct_absorption_percent": 13.5}, "structure": {"origin_choice": 2, "cell": {"a": 4.508, "c": 9.441}, "sites": [["Sr", "2c", 0.25, 0.25, 0.3763], ["Mg", "2a", 0.75, 0.25, 0], ["Bi", "2c", 0.25, 0.25, 0.8041], ["F", "2b", 0.75, 0.25, 0.5]], "relaxed_in": "r²SCAN+rVV10", "starting_structure": "a calculated one from the Alexandria database"}, "ground_state": {"method": "r²SCAN+rVV10", "program": "dft", "energy_above_hull_meV_per_atom": 14, "magnetic_order": "none"}, "notes_on_the_results": {"notes": ["Spin–orbit coupling takes much of HSE06's gap, so this spectrum, which lacks it, may be far from the real one.", "Every transition is moved up by 0.12 eV, which makes the least direct gap 1.40 eV, as in HSE06. The band gap in HSE06 is 1.35 eV, and without phonons nothing is absorbed between the two.", "The transition across r²SCAN+rVV10's least direct gap, at Γ, is forbidden or nearly so: its Kane energy 2|p|²/m is under 0.01 eV. The first transition at that point whose mean Kane energy is 1 eV or more lies 0.54 eV higher.", "Direct absorption that is under 1 per μm, but can still matter in a thick piece, begins at the least direct gap of 1.40 eV.", "Some polarisation reaches 1 per μm at 1.97 eV, and at 2.63 eV all of them do, a spread of 0.65 eV. By axis, it is first reached at 1.97 eV across c and 2.63 eV along c.", "Up to 8 eV, the mean ε₂, smoothed, has a peak of 20 at 4.4 eV.", "Light of 589 nm lies above the direct gap, so the index there is the real part of a complex one, which we haven't tested and which can change fast with the wavelength. The mean index rises by 0.5380 from 656 to 486 nm, for an Abbe number of 4.4, which doesn't count, since the crystal absorbs at or near those wavelengths.", "Sunlight (AM1.5G) offers 34.8 mA/cm² above the band gap of 1.35 eV, of which a film 500 nm thick on a mirror, with no reflection at its front, absorbs 14.3 by direct transitions. With only the radiative loss of a perfect absorber with that gap, a film's efficiency would be 13.5%.", "Spin–orbit coupling, which is left out, narrows the least direct gap by 0.60 eV, and may move the onsets by as much. The absorption at 589 nm could then be much stronger. A solar cell's efficiency could be far from this one."]}, "run_times": {"this_property": ["HSE06 single point with band energies (8 atoms, 72 k-points, bands at 3 k-points): 20 s on 16 vCPUs (AMD EPYC).", "r²SCAN+rVV10 single point with independent-particle optics, 2 runs (8 atoms, 100 k-points): 15 s (1 k-point for the optics, 23 empty bands) and 93 s (46 empty bands) on 4 vCPUs (AMD EPYC).", "Together these used 13 vCPU-minutes."]}}